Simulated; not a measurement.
{"series": "On α-AlF₃(01-12) with one added AlF₃ unit, a reagent hands one NMe₂ to one Al atom, and leaves with one of the surface's halogen atoms", "what_changes": "the reagent", "about": "These values are gathered from the members' own records, and the series may have further members that aren't given here. A pair of members is compared in the methods that have both. The methods disagree on it if two put it in opposite orders, each by more than any stated margin, and it's otherwise too close to tell if one is within that margin. Signs are counted likewise. A percentage is null where the mean size is within the margin. Agreement between methods doesn't show that they're right.", "quantities": [{"quantity": "the adsorption energy, in eV", "methods_and_checks": ["A model of a step in thermal atomic layer etching. Materials and reagents are varied systematically, so this pair needn't be a known or workable etch. A star marks what is bound to the surface. Each gas is the one written molecule, though some would condense or form dimers, as those of Al and Ga do strongly. Plane-wave PAW DFT on slabs in the DFT code, with no zero-point terms. A learned potential proposed the structures, r²SCAN+rVV10 converged them, and any other method is a single point on those. This sort missed our check against the temperatures at which chlorosilanes begin to exchange Cl for F on fluoride powders, which tests only an order. Over 14 cases, the path's highest point over the free reagent in r²SCAN+rVV10 put 16 of 22 like pairs (73%) in the measured order, where the mark was 75% and chance gives 50%. No other reagent or sort of surface was tested. Si(CH₃)₄, which doesn't react, lay above SiCl₄ on 5 of the 5 fluorides that have both values, where the mark was 5 of 6. No single step's measured barrier was found. RPBE has no dispersion term, so can put a state that dispersion binds, as it does a large adsorbed molecule, far too high. The methods' agreement is therefore also counted without it. A search with twice the effort and another seed led DFT to a highest saddle or a product over 0.1 eV lower in 8 of 28 repeated cases (by up to 1.19 eV), and to another sort of outcome in 3. On bare oxides alone, it found a lower one in 4 of 7. "], "members": [{"member": "Al(NMe₂)₃", "note": "F* + Al(NMe₂)₃ → NMe₂* + AlF(NMe₂)₂. NMe₂ is dimethylamide. The gas is bound as an adduct, by its Al to the surface's F. Its own record lists a doubt.", "r²SCAN+rVV10": -3.02, "HSE06-D3(BJ)": -2.76, "rev-vdW-DF2": -2.47, "RPBE": -0.44, "ωB97M-V": -2.94}, {"member": "Ga(NMe₂)₃", "note": "F* + Ga(NMe₂)₃ → NMe₂* + GaF(NMe₂)₂. NMe₂ is dimethylamide. The gas is bound as an adduct, by its Ga to the surface's F. Its own record lists a doubt.", "r²SCAN+rVV10": -3.43, "HSE06-D3(BJ)": -3.07, "rev-vdW-DF2": -2.72, "RPBE": -0.26, "ωB97M-V": -3.39}, {"member": "Si(CH₃)₃(NMe₂)", "note": "F* + Si(CH₃)₃(NMe₂) → NMe₂* + SiF(CH₃)₃. NMe₂ is dimethylamide. Its own record lists a doubt.", "r²SCAN+rVV10": -1.47, "HSE06-D3(BJ)": -1.41, "rev-vdW-DF2": -1.4, "RPBE": -0.5, "ωB97M-V": -1.5}], "agreement": {"margin": 0.03, "all methods but RPBE": {"on_each_member's_sign": {"agree": 3, "disagree": 0}, "on_each_pair's_order": {"agree": 3, "disagree": 0}}, "all methods": {"on_each_member's_sign": {"agree": 3, "disagree": 0}, "on_each_pair's_order": {"agree": 0, "disagree": 3}}, "HSE06-D3(BJ) against r²SCAN+rVV10": {"on_each_member's_sign": {"agree": 3, "disagree": 0}, "on_each_pair's_order": {"agree": 3, "disagree": 0}, "mean_difference": 0.227, "mean_absolute_difference_as_percent_of_the_mean_size": 8.6, "mean_absolute_difference_in_changes_between_members_as_percent_of_their_mean_size": 15.3}, "rev-vdW-DF2 against r²SCAN+rVV10": {"on_each_member's_sign": {"agree": 3, "disagree": 0}, "on_each_pair's_order": {"agree": 3, "disagree": 0}, "mean_difference": 0.443, "mean_absolute_difference_as_percent_of_the_mean_size": 16.8, "mean_absolute_difference_in_changes_between_members_as_percent_of_their_mean_size": 32.7}, "ωB97M-V against r²SCAN+rVV10": {"on_each_member's_sign": {"agree": 3, "disagree": 0}, "on_each_pair's_order": {"agree": 3, "disagree": 0}, "mean_difference": 0.03, "mean_absolute_difference_as_percent_of_the_mean_size": 1.9, "mean_absolute_difference_in_changes_between_members_as_percent_of_their_mean_size": 5.6}, "RPBE against r²SCAN+rVV10": {"on_each_member's_sign": {"agree": 3, "disagree": 0}, "on_each_pair's_order": {"agree": 0, "disagree": 3}, "mean_difference": 2.24, "mean_absolute_difference_as_percent_of_the_mean_size": 84.8, "mean_absolute_difference_in_changes_between_members_as_percent_of_their_mean_size": 112.2}}}, {"quantity": "the reaction energy, in eV", "methods_and_checks": ["A model of a step in thermal atomic layer etching. Materials and reagents are varied systematically, so this pair needn't be a known or workable etch. A star marks what is bound to the surface. Each gas is the one written molecule, though some would condense or form dimers, as those of Al and Ga do strongly. Plane-wave PAW DFT on slabs in the DFT code, with no zero-point terms. A learned potential proposed the structures, r²SCAN+rVV10 converged them, and any other method is a single point on those. This sort missed our check against the temperatures at which chlorosilanes begin to exchange Cl for F on fluoride powders, which tests only an order. Over 14 cases, the path's highest point over the free reagent in r²SCAN+rVV10 put 16 of 22 like pairs (73%) in the measured order, where the mark was 75% and chance gives 50%. No other reagent or sort of surface was tested. Si(CH₃)₄, which doesn't react, lay above SiCl₄ on 5 of the 5 fluorides that have both values, where the mark was 5 of 6. No single step's measured barrier was found. RPBE has no dispersion term, so can put a state that dispersion binds, as it does a large adsorbed molecule, far too high. The methods' agreement is therefore also counted without it. A search with twice the effort and another seed led DFT to a highest saddle or a product over 0.1 eV lower in 8 of 28 repeated cases (by up to 1.19 eV), and to another sort of outcome in 3. On bare oxides alone, it found a lower one in 4 of 7. "], "members": [{"member": "Al(NMe₂)₃", "note": "F* + Al(NMe₂)₃ → NMe₂* + AlF(NMe₂)₂. NMe₂ is dimethylamide. The surface after is in the lowest form that was found with the ligand on that atom, and not the path's own. Its own record lists a doubt.", "r²SCAN+rVV10": -0.8, "rev-vdW-DF2": -0.79, "RPBE": -0.35, "HSE06-D3(BJ)": -0.78, "ωB97M-V": -0.85}, {"member": "Ga(NMe₂)₃", "note": "F* + Ga(NMe₂)₃ → NMe₂* + GaF(NMe₂)₂. NMe₂ is dimethylamide. The surface after is in the lowest form that was found with the ligand on that atom, and not the path's own. Its own record lists a doubt.", "r²SCAN+rVV10": -0.37, "rev-vdW-DF2": -0.37, "RPBE": 0.02, "HSE06-D3(BJ)": -0.37, "ωB97M-V": -0.42}, {"member": "Si(CH₃)₃(NMe₂)", "note": "F* + Si(CH₃)₃(NMe₂) → NMe₂* + SiF(CH₃)₃. NMe₂ is dimethylamide. The surface after is in the lowest form that was found with the ligand on that atom, and not the path's own. Its own record lists a doubt.", "r²SCAN+rVV10": -0.75, "rev-vdW-DF2": -0.7, "RPBE": -0.27, "HSE06-D3(BJ)": -0.7, "ωB97M-V": -0.78}], "agreement": {"margin": 0.03, "all methods but RPBE": {"on_each_member's_sign": {"agree": 3, "disagree": 0}, "on_each_pair's_order": {"agree": 3, "disagree": 0}}, "all methods": {"on_each_member's_sign": {"agree": 2, "disagree": 0, "too_close_to_tell": 1}, "on_each_pair's_order": {"agree": 3, "disagree": 0}}, "rev-vdW-DF2 against r²SCAN+rVV10": {"on_each_member's_sign": {"agree": 3, "disagree": 0}, "on_each_pair's_order": {"agree": 3, "disagree": 0}, "mean_difference": 0.02, "mean_absolute_difference_as_percent_of_the_mean_size": 3.1, "mean_absolute_difference_in_changes_between_members_as_percent_of_their_mean_size": 11.6}, "HSE06-D3(BJ) against r²SCAN+rVV10": {"on_each_member's_sign": {"agree": 3, "disagree": 0}, "on_each_pair's_order": {"agree": 3, "disagree": 0}, "mean_difference": 0.0233, "mean_absolute_difference_as_percent_of_the_mean_size": 3.6, "mean_absolute_difference_in_changes_between_members_as_percent_of_their_mean_size": 11.6}, "ωB97M-V against r²SCAN+rVV10": {"on_each_member's_sign": {"agree": 3, "disagree": 0}, "on_each_pair's_order": {"agree": 3, "disagree": 0}, "mean_difference": -0.0433, "mean_absolute_difference_as_percent_of_the_mean_size": 6.8, "mean_absolute_difference_in_changes_between_members_as_percent_of_their_mean_size": 4.7}, "RPBE against r²SCAN+rVV10": {"on_each_member's_sign": {"agree": 2, "disagree": 0, "too_close_to_tell": 1}, "on_each_pair's_order": {"agree": 3, "disagree": 0}, "mean_difference": 0.44, "mean_absolute_difference_as_percent_of_the_mean_size": 68.8, "mean_absolute_difference_in_changes_between_members_as_percent_of_their_mean_size": 20.9}}}]}